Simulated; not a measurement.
{"formula": "IrPd3B2", "space_group": "C2/m", "property": "Bader charges", "method": {"name": "r²SCAN, with Bader's analysis of the density", "program": "our DFT code", "known_error": "In our tests on over 100 crystals, our DFT code's and VASP's mean charges of an element differed by 0.01 e in the median, and by about 0.3 e at most, in perchlorates, where our DFT code's match a calculation with all the electrons."}, "notes": ["Sites are numbered by element in the order of the structure's list, and are given only where an element's atoms differ by 0.05 e or more.", "A Bader charge is not an oxidation state: in a salt it's usually smaller, and in an alloy it also counts how the atoms share the space.", "Our own script averages the atoms' charges, and gives any maximum of the density on a bond between two like atoms of a non-metal or metalloid to those atoms.", "Electrons between the atoms, as in an electride, count as an atom's unless the density has a maximum there.", "The values leave out spin–orbit coupling."], "values": {"mean_charges_e": {"Ir": -0.44, "Pd": -0.06, "B": 0.31}, "charges_of_unlike_sites_e": {"Pd1": -0.07, "Pd2": -0.09, "Pd3": -0.01, "B1": 0.28, "B2": 0.34}, "mean_basin_volumes_Å3": {"Ir": 16.6, "Pd": 15.5, "B": 6.4}}, "structure": {"cell": {"a": 12.274, "b": 3.331, "c": 8.317, "beta": 116.57}, "sites": [["Ir", "4i", 0.0754, 0, 0.1801], ["Pd", "4i", 0.1721, 0, 0.5417], ["Pd", "4i", 0.2818, 0, 0.9041], ["Pd", "4i", 0.4373, 0, 0.2898], ["B", "4i", 0.1111, 0, 0.9352], ["B", "4i", 0.3701, 0, 0.655]], "relaxed_in": "r²SCAN", "starting_structure": "a calculated one from the Alexandria database"}, "ground_state": {"method": "r²SCAN", "program": "our DFT code", "energy_above_hull_meV_per_atom": 45, "magnetic_order": "none"}, "run_times": {"this_property": ["Our DFT code, r²SCAN single point with Bader charges (12 atoms, 735 k-points): 41 s on 16 vCPUs (Intel Xeon)."]}}